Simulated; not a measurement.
{"formula": "PtC10N2H8Cl4", "space_group": "P-1", "property": "electric field gradients and quadrupole couplings", "method": {"name": "r²SCAN+rVV10", "program": "dft", "known_error": "In our tests on 74 crystals, 83 quadrupole couplings of various elements lay typically 10% from the measured ones, and within 25% four times in five, though small ones can be far off."}, "notes": ["The gradients are for atoms at rest. Vzz is the tensor's principal value of largest size. A coupling is the size of eQVzz/h, for the isotope's tabulated quadrupole moment Q (Stone, IAEA, INDC(NDS)-0833, 2021). A site's number counts its element's sites in the structure's order.", "Spin–orbit coupling is left out, which can move the gradients at and beside Pt. In our tests it moved some heavy elements' by next to nothing, and Bi's in Bi₂Se₃ by over half.", "Our tests had no ²H, and no ¹⁴N in a molecule. Where water or a CH₃, NH₃ or NH₄ group turns, a measured coupling is an average, and can be far smaller.", "The remaining notes are on the crystal's structure and ground state.", "In a crystal of molecules, the gap in r²SCAN+rVV10 was typically 35 to 45% narrower than by G₀W₀ in our tests.", "With spin–orbit coupling a gap in r²SCAN+rVV10 is usually too narrow, so it needn't be nearer the real one than the gap without."], "caution": "Some of these results are doubtful; see the notes after them.", "values": {"sites": {"N": {"Vzz_1e21_V_per_m2": -3.69, "asymmetry": 0.09, "isotope": "14N", "quadrupole_coupling_size_MHz": 1.82, "highest_NQR_line_MHz": 1.41}, "H1": {"Vzz_1e21_V_per_m2": 2.79, "asymmetry": 0.09, "isotope": "2H", "quadrupole_coupling_size_MHz": 0.193, "highest_NQR_line_MHz": 0.149}, "H2": {"Vzz_1e21_V_per_m2": 2.81, "asymmetry": 0.04, "isotope": "2H", "quadrupole_coupling_size_MHz": 0.194, "highest_NQR_line_MHz": 0.147}, "H3": {"Vzz_1e21_V_per_m2": 2.79, "asymmetry": 0.04, "isotope": "2H", "quadrupole_coupling_size_MHz": 0.193, "highest_NQR_line_MHz": 0.147}, "H4": {"Vzz_1e21_V_per_m2": 2.8, "asymmetry": 0.07, "isotope": "2H", "quadrupole_coupling_size_MHz": 0.194, "highest_NQR_line_MHz": 0.149}, "Pt": {"Vzz_1e21_V_per_m2": null}, "C1": {"Vzz_1e21_V_per_m2": -2.44, "asymmetry": 0.77}, "C2": {"Vzz_1e21_V_per_m2": 3.26, "asymmetry": 0.14}, "C3": {"Vzz_1e21_V_per_m2": -3.3, "asymmetry": 0.49}, "C4": {"Vzz_1e21_V_per_m2": 3.46, "asymmetry": 0.23}, "C5": {"Vzz_1e21_V_per_m2": -2.95, "asymmetry": 0.8}, "Cl1": {"Vzz_1e21_V_per_m2": 21.2, "asymmetry": 0.12, "Vzz_axis": "towards a neighbouring Pt", "isotope": "35Cl", "quadrupole_coupling_size_MHz": 41.8, "highest_NQR_line_MHz": 20.9}, "Cl2": {"Vzz_1e21_V_per_m2": 36.2, "asymmetry": 0.12, "Vzz_axis": "towards a neighbouring C", "isotope": "35Cl", "quadrupole_coupling_size_MHz": 71.6, "highest_NQR_line_MHz": 35.9}}}, "structure": {"cell": {"a": 5.481, "b": 7.067, "c": 8.561, "alpha": 70.69, "beta": 80.04, "gamma": 86.75}, "sites": [["N", "2i", 0.2554, 0.8768, 0.8645], ["H", "2i", 0.0518, 0.9521, 0.67], ["H", "2i", 0.2107, 0.3774, 0.1119], ["H", "2i", 0.283, 0.3884, 0.3902], ["H", "2i", 0.4797, 0.7885, 0.0476], ["Pt", "1a", 0, 0, 0], ["C", "2i", 0.2157, 0.8759, 0.7144], ["C", "2i", 0.3712, 0.306, 0.1652], ["C", "2i", 0.3765, 0.7784, 0.6228], ["C", "2i", 0.4108, 0.3129, 0.3189], ["C", "2i", 0.458, 0.787, 0.9248], ["Cl", "2i", 0.0807, 0.3128, 0.8025], ["Cl", "2i", 0.2974, 0.7676, 0.4397]], "relaxed_in": "r²SCAN+rVV10", "starting_structure": "a measured one from the Crystallography Open Database"}, "ground_state": {"method": "r²SCAN+rVV10", "program": "dft", "energy_above_hull_meV_per_atom": 278, "magnetic_order": "none"}, "notes_on_the_results": {"notes": ["In 10²¹ V/m², Vzz comes out as −9.48 (asymmetry 0.34) at Pt. That isn't given as a value, since it's what is left of large parts that cancel, on which our codes have disagreed.", "By Löwdin's projections, Cl1's p orbital along the axis of Vzz holds 1.61 electrons, and the two across it 1.96 each on average; Cl2's p orbital along the axis of Vzz holds 1.25 electrons, and the two across it 1.93 each on average. These counts move charge from anions to cations, so they compare only between sites with like neighbours, and to about 0.03 electron. In our tests such counts followed large changes of a gradient, but not always those of about 10%.", "Where the asymmetry is near 1, Vzz's sign and axis say little."]}, "run_times": {"this_property": ["r²SCAN+rVV10 single point with electric field gradients (25 atoms, 144 k-points): 11 s on 16 vCPUs (AMD EPYC).", "r²SCAN+rVV10 single point (25 atoms, 144 k-points): 17 s on 16 vCPUs (AMD EPYC).", "Together these used 7.5 vCPU-minutes."]}}